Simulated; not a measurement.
{"formula": "Ba2BiBr", "space_group": "R-3m", "property": "orbital make-up of the electronic states", "method": {"name": "r²SCAN+rVV10, with Löwdin's projections of the states", "program": "our DFT code", "known_error": "In our tests on 61 crystals, our DFT code and VASP agreed within 0.05 eV on a centre and 1 point on a share nine times in ten, but another choice of orbitals often changes a share by 10 to 60% of itself, and typically moves a centre by 0.1 eV, or by 0.3 for an early metal's d and 0.7 for a metal's p."}, "notes": ["Our DFT code projects the states on free atoms' orbitals, made orthogonal by Löwdin's method, and our own script averages over energy, so counts and shares are approximate.", "A shell's centre is the mean energy of the middle 80% of its filled states, over all its element's atoms, and its marks are the means around their 10% and 90% points. Its count includes its share of the bonds, so a formally empty shell has one too.", "Energies are from the valence-band top, and states are counted down to −17 eV. A shell may have gaps between its marks, so its centre is a mean and needn't be a level. Weight in a distant band can pull a mark far out, and the centre too.", "The shares of the highest filled and the lowest empty state are means over any states that are degenerate with them. Those within 0.3 eV can differ, since a flatter band nearby can outweigh that state.", "The rest of the states lies in shells that aren't named, such as most elements' outer s, or in no orbital, as between the atoms. Most metals' empty p shells aren't projected on, so their neighbours' counts and shares take in part of that weight.", "The empty d shell of Ba is projected on for the shares, and not for the counts.", "The d shell of Ba is wide enough to take in part of the neighbours' states, so its weight in the filled states can be too high.", "These states are calculated without spin–orbit coupling, which would split Ba 5p, Bi 6p and Br 4p.", "The remaining notes are on the crystal's structure and ground state.", "Without spin–orbit coupling, the gap in r²SCAN+rVV10 of a compound of Pb, Bi or Po can be far wider than the real one, as it is in PbTe and Bi₂Te₃.", "With spin–orbit coupling a gap in r²SCAN+rVV10 is usually too narrow, so it needn't be nearer the real one than the gap without."], "values": {"filled_shells": {"Ba 5p": {"electrons_per_atom": 6.0, "centre_eV": -13.52, "lower_mark_eV": -13.7, "upper_mark_eV": -13.4}, "Bi 6s": {"electrons_per_atom": 1.8, "centre_eV": -9.05, "lower_mark_eV": -9.8, "upper_mark_eV": -9.0}, "Bi 6p": {"electrons_per_atom": 5.0, "centre_eV": -0.54, "lower_mark_eV": -1.1, "upper_mark_eV": -0.2}, "Br 4p": {"electrons_per_atom": 5.8, "centre_eV": -4.48, "lower_mark_eV": -4.7, "upper_mark_eV": -4.3}}, "shares_within_0.3_eV_of_the_valence_band_top_percent": {"Bi 6p": 65, "Ba 5d": 31, "Br 4p": 1, "the rest": 3}, "shares_within_0.3_eV_of_the_conduction_band_bottom_percent": {"Ba 5d": 93, "Bi 6p": 2, "Br 4p": 1, "the rest": 4}, "shares_of_the_highest_filled_state_percent": {"Bi 6p": 66, "Ba 5d": 28, "Br 4p": 4, "the rest": 2}, "shares_of_the_lowest_empty_state_percent": {"Ba 5d": 96, "the rest": 4}}, "structure": {"cell": {"a": 5.061, "c": 22.89}, "sites": [["Ba", "6c", 0, 0, 0.2531], ["Bi", "3a", 0, 0, 0], ["Br", "3b", 0, 0, 0.5]], "relaxed_in": "r²SCAN+rVV10", "starting_structure": "a calculated one, made by putting other elements into a structure from the Materials Project or the Crystallography Open Database and relaxing it with the learned potential PET-OMat"}, "ground_state": {"method": "r²SCAN+rVV10", "program": "our DFT code", "energy_above_hull_meV_per_atom": 50, "magnetic_order": "none"}, "notes_on_the_results": {"notes": ["The highest energy at which Ba 5p holds most of the states is −13.37 eV, and the next band begins 4.20 eV above that."]}, "run_times": {"this_property": ["Our DFT code, r²SCAN+rVV10 single point with density of states, 2 runs (4 atoms, 7×7×7 k-mesh, 13×13×13 k-mesh for the density of states): 20 to 21 s each on 16 vCPUs (Intel Xeon).", "Of these, the runs added for the analysis of the shells (methods run: r²SCAN+rVV10) used 5.6 vCPU-minutes.", "Of these, the runs added for the analysis of the band edges (methods run: r²SCAN+rVV10) used 5.3 vCPU-minutes.", "A calculation may also rest on runs that weren't added for it."]}}